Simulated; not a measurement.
{"formula": "Ti3Rh2In3", "space_group": "P-62m", "property": "Bader charges", "method": {"name": "r²SCAN, with Bader's analysis of the density", "program": "our DFT code", "known_error": "In our tests on over 100 crystals, our DFT code's and VASP's mean charges of an element differed by 0.01 e in the median, and by about 0.3 e at most, in perchlorates, where our DFT code's match a calculation with all the electrons."}, "notes": ["A Bader charge is not an oxidation state: in a salt it's usually smaller, and in an alloy it also counts how the atoms share the space.", "Our own script averages the atoms' charges, and gives any maximum of the density on a bond between two like atoms of a non-metal or metalloid to those atoms.", "Electrons between the atoms, as in an electride, count as an atom's unless the density has a maximum there."], "values": {"mean_charges_e": {"Ti": 1.36, "Rh": -1.56, "In": -0.32}, "mean_basin_volumes_Å3": {"Ti": 10.9, "Rh": 21.4, "In": 21.8}}, "structure": {"cell": {"a": 7.277, "c": 3.07}, "sites": [["Ti", "3f", 0.4189, 0, 0], ["Rh", "2d", "1/3", "2/3", 0.5], ["In", "3g", 0.7634, 0, 0.5]], "relaxed_in": "r²SCAN", "starting_structure": "a calculated one from the Materials Project"}, "ground_state": {"method": "r²SCAN", "program": "our DFT code", "energy_above_hull_meV_per_atom": 0, "magnetic_order": "none"}, "run_times": {"this_property": ["Our DFT code, r²SCAN single point with Bader charges (8 atoms, 784 k-points): 18 s on 4 vCPUs (AMD EPYC)."]}}